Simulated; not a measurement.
{"material": "amorphous Zr₄₅Cu₃₆P₁₉", "family": "amorphous metals", "design": {"base": "Zr", "second": "P", "second_percent": 19, "third": "Cu", "third_percent": 36, "fourth": null, "fourth_percent": 0}, "nominal_atomic_percent": {"Cu": 36.0, "P": 19.0, "Zr": 45.0}, "method": "One cell of this glass, which learned potentials quenched from the melt and DFT then relaxed. One cell's values scatter about the glass's. So fast a quench leaves more disorder than a real glass has, and the composition may really crystallise or unmix. VASP then calculated the cells in r²SCAN at one k-point, without spin. A cell counts as relaxed if no force is over 0.15 eV/Å. For the moduli, our DFT code relaxed the atoms of this cell further, to a tolerance of 0.01 eV/Å, in r²SCAN at one k-point, at VASP's volume and with spin treated as in VASP. No atom moved by more than 0.03 Å. Our DFT code then relaxed the atoms again under each of six strains, at ±1%. A cell gives no moduli if an atom then moves by over 0.15 Å. One k-point is coarse for a metal, so a finer mesh could move the moduli either way. The moduli are Voigt's averages, an upper bound. Neighbours are counted within the mean of their solid-angle shells (but within 0.4 Å of the sum of their covalent radii for a pair of B or P with B, Si, P or Ge), and their means are over the atoms. The mean bond length averages each kind of bond's median. The formation energy is from the elements' crystals and molecules, whose runs had their own cutoff and k-meshes, with no correction.", "check_against_measurements": {"summary": "Against measurements on amorphous metals, this method's mean error, and its root-mean-square error in a change, were: density 3% high and 9% (31 cases); Young's modulus 9% low and 17% (58 cases, and 2 with no value). Over amorphous materials of all sorts, they were 1% high and 2% for 50 bond lengths, and 1% high and 13% for 53 coordination numbers. No formation energy or thermal conductivity was compared. Magnetisations were compared almost only for alloys rich in Fe, Co and Ni. The spins start parallel, so a dilute alloy can keep a moment here and really be no ferromagnet, as Co₄₅Y₅₅ did, with 0.12 T. Moduli for which DFT relaxed the atoms under strain, as here, weren't compared with measurements. In those that were, a learned potential proposed how the atoms shift, which relaxes them less fully, and so gives stiffer values. So this record's method is probably further below measured moduli, on average, than that comparison shows.", "properties": {"density": {"bar": "missed, with an error in a change of 9%, against a bar of 5.5% and 80% for predicting no change", "least_change_taken_as_resolved": "10%"}, "Young's modulus": {"bar": "unchecked", "least_change_taken_as_resolved": "22%"}}}, "atoms_in_the_cell": {"Cu": 37, "P": 19, "Zr": 46}, "density_g_per_cm3": 6.837, "youngs_modulus_gpa": 92.768, "mean_coordination": 11.392, "mean_bond_length_angstrom": 2.862, "formation_energy_ev_per_atom": -0.541, "bulk_modulus_gpa": 130.667, "shear_modulus_gpa": 33.571, "failures": [], "structure_from_the_learned_potential": {"cubic_cell_side_angstrom": 12.027, "positions_angstrom": {"Cu": [[4.629, 5.482, 11.823], [6.423, 10.526, 7.565], [2.728, 1.235, 6.315], [9.448, 10.225, 4.117], [2.943, 8.128, 8.158], [7.578, 11.673, 3.335], [10.494, 7.124, 11.03], [4.572, 11.411, 8.741], [10.012, 10.951, 1.772], [6.175, 7.006, 1.029], [3.675, 7.836, 0.809], [6.186, 7.048, 10.648], [7.725, 6.661, 2.836], [2.48, 10.886, 7.695], [10.624, 10.778, 6.044], [7.027, 8.25, 7.507], [9.926, 0.222, 10.092], [5.855, 5.514, 4.139], [7.929, 4.451, 3.609], [7.32, 9.207, 9.813], [0.332, 10.877, 1.108], [0.173, 4.855, 8.876], [5.061, 8.993, 9.01], [1.122, 8.727, 6.581], [6.188, 4.518, 10.148], [0.355, 11.926, 10.958], [5.431, 7.269, 5.881], [8.243, 7.935, 11.734], [5.745, 1.425, 3.796], [5.073, 10.969, 4.132], [5.63, 4.693, 6.293], [3.578, 7.462, 10.39], [10.079, 4.892, 10.013], [7.851, 2.023, 2.929], [8.225, 11.858, 5.721], [8.07, 10.703, 11.669], [3.226, 0.553, 3.901]], "P": [[0.223, 4.599, 2.286], [6.982, 2.615, 11.753], [7.314, 4.565, 7.824], [0.27, 6.239, 6.873], [4.072, 2.043, 2.235], [10.346, 8.579, 9.105], [0.757, 0.95, 7.561], [2.357, 6.221, 11.842], [1.734, 2.669, 11.294], [3.53, 4.342, 7.255], [4.354, 11.852, 11.085], [9.469, 7.795, 4.028], [10.696, 3.077, 5.145], [7.551, 1.003, 7.628], [2.219, 8.655, 4.458], [0.981, 0.025, 2.926], [5.724, 10.044, 2.272], [10.117, 3.286, 11.667], [3.742, 5.364, 3.366]], "Zr": [[1.141, 11.241, 5.364], [10.498, 9.864, 11.368], [8.164, 5.15, 0.058], [5.906, 0.401, 1.204], [11.974, 10.625, 8.516], [2.946, 10.083, 2.407], [10.293, 0.685, 3.791], [11.222, 5.681, 4.56], [8.48, 2.801, 9.45], [2.762, 6.298, 5.719], [8.897, 10.646, 8.27], [11.928, 1.885, 1.076], [0.974, 2.546, 3.814], [4.064, 9.499, 6.177], [9.91, 3.593, 2.38], [4.471, 2.564, 11.398], [0.655, 7.389, 9.29], [10.265, 1.281, 7.033], [3.98, 3.194, 4.826], [4.836, 7.834, 3.312], [0.096, 4.987, 11.723], [7.166, 9.331, 5.054], [7.689, 2.793, 5.644], [1.023, 3.467, 6.74], [0.977, 8.428, 0.309], [5.921, 3.914, 1.974], [5.321, 2.663, 8.17], [10.019, 4.591, 7.264], [10.487, 6.845, 1.681], [8.111, 9.19, 1.967], [5.254, 0.407, 6.232], [8.979, 1.086, 0.499], [7.901, 6.243, 5.749], [2.528, 10.058, 10.374], [2.789, 4.556, 9.774], [11.777, 9.209, 3.337], [2.659, 4.028, 1.359], [2.492, 0.555, 0.718], [10.327, 8.074, 6.586], [6.728, 0.348, 10.09], [2.66, 1.104, 9.309], [1.66, 6.787, 2.594], [5.065, 6.333, 8.35], [11.699, 2.27, 9.674], [8.44, 6.685, 9.098], [5.485, 9.495, 11.769]]}}, "structure_relaxed_by_dft": {"cubic_cell_side_angstrom": 12.012, "positions_angstrom": {"Cu": [[4.646, 5.449, 11.781], [6.452, 10.56, 7.628], [2.72, 1.287, 6.328], [9.449, 10.226, 4.158], [2.964, 8.13, 8.141], [7.601, 11.617, 3.312], [10.465, 7.127, 11.027], [4.539, 11.349, 8.779], [9.934, 11.068, 1.768], [6.176, 6.902, 1.087], [3.61, 7.846, 0.794], [6.183, 7.029, 10.655], [7.946, 6.401, 2.684], [2.498, 10.874, 7.659], [10.626, 10.804, 6.081], [7.068, 8.298, 7.484], [9.954, 0.291, 10.144], [5.852, 5.586, 4.026], [7.862, 4.321, 3.797], [7.348, 9.238, 9.878], [0.275, 10.873, 1.123], [0.216, 4.802, 8.81], [5.126, 8.954, 9.026], [1.118, 8.799, 6.589], [6.161, 4.496, 10.094], [0.369, 11.859, 10.935], [5.44, 7.296, 5.85], [8.207, 7.892, 11.755], [5.769, 1.377, 3.82], [5.033, 10.932, 4.091], [5.636, 4.712, 6.205], [3.65, 7.455, 10.36], [10.094, 4.904, 9.952], [7.858, 1.972, 2.942], [8.198, 11.846, 5.718], [8.024, 10.737, 11.794], [3.238, 0.556, 3.877]], "P": [[0.227, 4.594, 2.239], [6.914, 2.662, 11.633], [7.288, 4.578, 7.776], [0.265, 6.241, 6.85], [4.044, 2.069, 2.196], [10.355, 8.555, 9.105], [0.75, 0.986, 7.573], [2.323, 6.27, 11.736], [1.706, 2.676, 11.273], [3.548, 4.327, 7.215], [4.31, 11.793, 11.093], [9.459, 7.804, 4.028], [10.763, 3.091, 5.112], [7.495, 0.945, 7.662], [2.189, 8.623, 4.463], [0.963, 0.028, 2.928], [5.868, 9.982, 2.333], [10.085, 3.307, 11.629], [3.693, 5.339, 3.386]], "Zr": [[1.146, 11.317, 5.383], [10.388, 9.861, 11.351], [8.158, 5.146, 11.989], [5.836, 0.341, 1.23], [11.993, 10.627, 8.521], [2.927, 10.05, 2.4], [10.322, 0.727, 3.842], [11.244, 5.671, 4.542], [8.439, 2.804, 9.399], [2.783, 6.294, 5.74], [8.948, 10.667, 8.327], [11.862, 1.847, 1.04], [1.058, 2.566, 3.746], [4.044, 9.472, 6.144], [9.87, 3.648, 2.395], [4.417, 2.514, 11.396], [0.661, 7.34, 9.258], [10.229, 1.329, 7.055], [4.013, 3.189, 4.773], [4.726, 7.851, 3.294], [0.095, 5.008, 11.677], [7.128, 9.34, 5.032], [7.608, 2.714, 5.749], [1.053, 3.461, 6.707], [0.896, 8.404, 0.292], [6.012, 3.824, 1.932], [5.264, 2.632, 8.139], [9.984, 4.598, 7.211], [10.509, 6.782, 1.695], [8.218, 9.101, 1.994], [5.196, 0.367, 6.21], [8.853, 1.208, 0.548], [7.892, 6.267, 5.711], [2.488, 10.04, 10.358], [2.785, 4.542, 9.748], [11.782, 9.203, 3.379], [2.663, 4.083, 1.301], [2.471, 0.536, 0.715], [10.308, 8.095, 6.588], [6.704, 0.295, 10.127], [2.639, 1.073, 9.325], [1.641, 6.788, 2.588], [5.083, 6.304, 8.297], [11.684, 2.321, 9.646], [8.419, 6.69, 9.075], [5.434, 9.464, 11.825]]}}, "run_times": ["tight r²SCAN relaxation in our DFT code, 6 runs (98 to 102 atoms): 26 to 215 s each on 16 vCPUs (AMD EPYC, Intel Xeon).", "r²SCAN relaxations in our DFT code at a strain of each sign, 28 runs (98 to 102 atoms): 52 to 234 s each on 16 vCPUs (AMD EPYC, Intel Xeon)."]}